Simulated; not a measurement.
{"formula": "K3ScCr2S6", "space_group": "C2/m", "property": "relaxed structure and formation energy", "method": {"name": "r²SCAN", "program": "dft", "known_error": "On compounds other than oxides and halides in our tests, it missed measured formation enthalpies by 0.06 eV per atom and volumes by 1.6% on average. Its competing phases and elements may have used any of our builds. Put on one zero, their energies agreed within 0.13 meV per atom in nine of ten, but about one magnetic run in fifty ended in another state."}, "notes": ["A learned potential took the relaxation's first steps, and DFT finished it. No distortion of lower symmetry was looked for, except any that an order of spins or orbitals brings, so the crystal may be unstable against one.", "The hull is built from a list of measured and predicted phases of these elements, in the same method. Most of those were relaxed by a learned potential and then loosely by DFT, which in a few left the potential's cell as it was.", "In our tests the cohesive energies of 22 transition metals missed by 0.4 eV per atom on average, and a compound carries its elements' errors in proportion.", "A label such as K1 counts that element's sites, in the structure's order.", "Our list of phases has no other structure of this formula, so none was compared.", "r²SCAN can choose the wrong magnetic order, or give one to a crystal that really has none."], "caution": "Some of these results are doubtful; see the notes after them.", "structure": {"cell": {"a": 6.406, "b": 11.095, "c": 7.492, "beta": 106.6}, "sites": [["K", "2a", 0, 0, 0], ["K", "4g", 0, 0.337, 0], ["Sc", "2d", 0, 0.5, 0.5], ["Cr", "4h", 0, 0.1668, 0.5], ["S", "4i", 0.2135, 0, 0.6832], ["S", "8j", 0.2354, 0.3261, 0.6843]], "relaxed_in": "r²SCAN", "before_relaxation": {"source": "a calculated one from the Alexandria database", "space_group": "C2/m", "cell": {"a": 6.429, "b": 11.124, "c": 7.514, "beta": 106.59}, "sites": [["K", "2a", 0, 0, 0], ["K", "4g", 0, 0.3367, 0], ["Sc", "2d", 0, 0.5, 0.5], ["Cr", "4h", 0, 0.1669, 0.5], ["S", "4i", 0.2118, 0, 0.6818], ["S", "8j", 0.2355, 0.3255, 0.6828]]}}, "values": {"formation_energy_eV_per_atom": -1.5, "energy_above_hull_meV_per_atom": 19, "cohesive_energy_eV_per_atom": 4.11, "band_gap_eV": 1.92, "gap_is_direct": false, "least_direct_gap_eV": 2.01, "density_g_per_cm3": 2.98, "volume_Å3_per_atom": 21.26, "magnetic_order": "ferromagnetic", "kind_of_order_is_decided_in_this_method": false, "net_moment_μB_per_formula_unit": 6.0, "dimensions_of_bonding": 3, "is_polar": false, "nearest_neighbours_Å": {"Cr–S": 2.47, "Sc–S": 2.59, "K–S": 3.06}, "neighbours": {"K1": "6 S (2 at 3.06 and 4 at 3.15 Å)", "K2": "6 S (2 at 3.07, 2 at 3.13 and 2 at 3.15 Å)", "Sc": "6 S at 2.59 Å [ScS₆ octahedron, angles 84 to 96°]", "Cr": "6 S at 2.47 Å [CrS₆ octahedron, angles 83 to 94°]", "S1": "2 Cr at 2.47 Å, 1 Sc at 2.59 Å and 3 K (1 at 3.06 and 2 at 3.13 Å)", "S2": "2 Cr at 2.47 Å, 1 Sc at 2.59 Å and 3 K (1 at 3.07 and 2 at 3.15 Å)"}, "shortest_distances_of_other_pairs_Å": {"K–K": 3.62, "Sc–Cr": 3.7, "Cr–Cr": 3.7}, "lowest_mixture_of_other_formulas": [{"formula": "KCrS2", "space_group": "R-3m", "share_of_atoms": 0.667, "formation_energy_eV_per_atom": -1.262, "structure_is_from": "the Materials Project"}, {"formula": "KScS2", "space_group": "R-3m", "share_of_atoms": 0.333, "formation_energy_eV_per_atom": -2.033}], "energy_above_that_mixture_meV_per_atom": 19}, "notes_on_the_results": {"notes": ["Another state ties with parallel spins, which are shown by convention.", "Through its 6 S, Sc shares edges with 6 Cr. Through its 6 S, Cr shares edges with 3 Sc and 3 Cr. That count leaves out K.", "The formation energy is relative to bcc K, hcp Sc (ferromagnetic in r²SCAN, unlike the real metal; the moments lower that metal by about 40 meV per Sc atom), antiferromagnetic bcc Cr and orthorhombic S₈.", "The magnetic order is undecided, since the lowest states are too close to rank with confidence.", "The gap depends on the order: in r²SCAN and on the same k-points, another state, with opposed spins and no net moment, has a gap that is 0.09 eV wider.", "The band gap is indirect, from the zone-boundary point k = (0, 1, 0) to a point near k = (0.25, 1, 0.25). Both edges of the gap belong to the majority spin. The least direct gap within one spin lies at a point near k = (0, 0.52, 0). Here k is in the reciprocal axes of the conventional cell.", "Without a U, the gap in r²SCAN of a compound with moments on an open d shell can be several times too narrow."]}, "run_times": {"relaxation_and_ground_state": ["The learned potential PET-OMat, first guess at the structure, which DFT may not use (12 atoms): 10 s on 4 vCPUs (AMD EPYC).", "r²SCAN single point, 10 runs: from 10 s (12 atoms, 36 k-points, light settings) to 39 s (24 atoms, 18 k-points, spin-polarised, light settings) on 4 vCPUs (Intel Xeon), summing to 3.3 min.", "r²SCAN single point, 12 runs (spin-polarised): from 4 s (24 atoms, 21 k-points, light settings) to 45 s (24 atoms, 96 k-points) on 16 vCPUs, summing to 2.5 min.", "r²SCAN relaxation (12 atoms, 36 k-points, spin-polarised, 6 steps): 13 s on 16 vCPUs (Intel Xeon).", "r²SCAN single point with band energies, 2 runs (12 atoms, 192 k-points, spin-polarised): 9 s (bands at 47 k-points) and 26 s (bands at 83 k-points) on 16 vCPUs.", "Together these used 67 vCPU-minutes."]}}